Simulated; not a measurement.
{"formula": "Li2MgPd2ZnGa2", "space_group": "P-4m2", "property": "optical response and colour of a metal", "method": {"name": "r²SCAN", "program": "dft", "known_error": "In our tests on 21 metals, its reflectance near 633 nm missed the measured one by 4 percentage points in the median, but by 19 to 28 in copper, TiN and AuAl₂, and in an earlier test by 38 in VN."}, "notes": ["The spectrum is that of independent particles, without local fields or spin–orbit coupling. The free electrons' damping isn't calculated, but taken as 0.1 eV. The transitions between bands are smeared by 0.1 eV, and their lifetimes, which would smooth peaks and dips, are left out.", "A reflectance is a flat surface's at normal incidence, and the colour is that of its mirror reflection in daylight. They and ε are means over polarisations. The film is free-standing and has that mean ε, and the sunlight is AM1.5G. The sphere is far smaller than the wavelength, and a value for a range is a mean over photon energy. The dip is the lowest clear local minimum from 390 to 750 nm, and its place is only rough.", "The lowest plasmon is taken as the first energy at which ε₁ rises through zero with an ε₂ under 2, or under 5 if that zero is sharp. The strongest peak of energy loss can lie far higher. Over 8 eV ε₁ often grazes zero, so the plasmon can be many eV wide, and another zero could have counted. Its energy hasn't been tested against measurement."], "values": {"unscreened_plasma_energy_of_free_electrons_eV": 7.62, "least_unscreened_plasma_energy_over_polarisations_eV": 7.14, "polarisation_of_plasmon_and_onset": "none, as they are those of the mean ε", "lowest_plasmon_eV": 13.65, "interband_onset_eV": null, "reflectance_percent": {"450 nm": 38, "550 nm": 63, "633 nm": 84, "650 nm": 85}, "permittivity_at_633_nm": {"ε1": -11, "ε2": 3.8}, "dip_in_reflectance": {"wavelength_nm": 480, "reflectance_percent": 35}, "interband_ε2": {"0.5 eV": 50, "0.75 eV": 26, "1 eV": 15, "1.25 eV": 7.1, "1.5 eV": 4.3, "2 eV": 3.1, "3 eV": 11, "5 eV": 4.7}, "plasmonic_quality_−ε1/ε2_at_633_nm": 2.9, "colour_CIELAB": {"L*": 84, "a*": 12, "b*": 25, "C*": 28}, "sunlight_absorbed_by_an_opaque_piece_percent": 23, "daylight_through_a_10_nm_film_percent": 58, "width_of_hyperbolic_range_eV": 0.0, "absorption_of_a_small_sphere_in_water_um2_per_um3": {"400 to 700 nm": 30, "700 to 1350 nm": 1.5}, "mean_interband_ε2_from_800_to_2500_nm": 17}, "structure": {"cell": {"a": 4.322, "c": 6.184}, "sites": [["Li", "2g", 0, 0.5, 0.2658], ["Mg", "1a", 0, 0, 0], ["Pd", "2g", 0, 0.5, 0.7418], ["Zn", "1c", 0.5, 0.5, 0.5], ["Ga", "1b", 0.5, 0.5, 0], ["Ga", "1d", 0, 0, 0.5]], "relaxed_in": "r²SCAN", "starting_structure": "a calculated one from the Open Quantum Materials Database"}, "ground_state": {"method": "r²SCAN", "program": "dft", "energy_above_hull_meV_per_atom": 7, "magnetic_order": "none"}, "notes_on_the_results": {"notes": ["The free electrons' plasma energy is 7.62 eV (7.8 across c and 7.1 along c). The mean ε₁ first rises through zero at 2.58 eV, but with an ε₂ of 6.2 that is too damped to count as a plasmon. The lowest zero that is sharp, or has little loss, is the plasmon at 13.65 eV.", "Up to 8 eV, the mean ε₂ of the transitions between bands has local peaks of 12 at 2.9 eV and 8.9 at 4.2 eV. It is already over 1 at 0.3 eV, the lowest energy that is looked at, so no onset is given. A clear window, in which it stays under 1 just above the plasmon, is looked for only where the plasmon lies under 5 eV.", "Between 0.5 and 5 eV, a small sphere of it in water absorbs with its most prominent peak at 2.33 eV, where its cross-section for each volume is 57 μm² per μm³ and ε is −3.5 + 4.4i for the polarisation that absorbs most. By 5 eV that cross-section has risen further, to 97. The sphere's plasmon needs ε₁ near −3.5 and a small ε₂.", "From 3.79 eV to 4.07 eV, ε₁ is negative for one polarisation and positive for another, and that is the widest of several such stretches. But to count as hyperbolic it has to be larger in size than ε₂ in both, and no such range is 0.05 eV wide. Within that stretch it comes nearest at 3.92 eV, where ε is −1.2 + 7.4i across c and 0.40 + 7.6i along c."]}, "run_times": {"this_property": ["r²SCAN single point with independent-particle optics (8 atoms, 490 k-points, 245-point k-mesh for the optics, 93 bands, k·p interpolation between the k-points): 49 s on 4 vCPUs (Intel Xeon)."]}}